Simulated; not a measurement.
{"formula": "Na2Ga2GeS6", "space_group": "Fdd2", "property": "relaxed structure and ground state", "method": {"name": "r²SCAN0", "program": "dft", "in_general": "The crystal is relaxed with density functional theory in a plane-wave PAW code, using r²SCAN0, a hybrid of r²SCAN with a quarter of exact exchange, with spin. DFT starts from a learned potential's guess (PET-MAD or PET-OMat) where that lies near the starting structure, and from the starting structure too where the guess goes far. A few collinear magnetic orders are tried wherever a moment survives, and the relaxation keeps the starting symmetry unless such an order lowers it. All this is at 0 K, for perfectly ordered crystals, without zero-point energy, spin–orbit coupling, a Hubbard U or long-range dispersion forces. Here r²SCAN relaxes each crystal first and searches its magnetic orders. r²SCAN0 then relaxes it again on a coarser k-mesh, and its energy is corrected to the usual mesh by the change that r²SCAN shows between the two. In HSE06, where we tested it, that leaves an error of about 2 meV per atom in an insulator, and up to 20 in a metal. Where both functionals give a crystal no moments and a gap of over 0.15 eV, and r²SCAN shows that the coarser mesh displaces its structure, that is corrected in the same way.", "caveats": ["r²SCAN0 is meant for wide gaps. In our tests, those that it put under 5 eV were 0.8 eV too wide on average."]}, "values": {"volume_Å3_per_atom": 23.56, "density_g_per_cm3": 2.89, "formation_energy_eV_per_atom": -1.025, "band_gap_eV": 4.95, "least_direct_gap_eV": 4.95, "magnetic_order": "none"}, "structure": {"cell": {"a": 12.539, "b": 22.583, "c": 7.321}, "sites": [["Na", "16b", 0.0833, 0.205, 0], ["Ga", "16b", 0.1089, 0.1172, 0.5376], ["Ge", "8a", 0, 0, 0.2543], ["S", "16b", 0.0505, 0.4254, 0.5821], ["S", "16b", 0.0647, 0.3616, 0.0673], ["S", "16b", 0.1115, 0.2736, 0.6761]], "relaxed_in": "r²SCAN0", "starting_structure": "a measured one from the Crystallography Open Database", "before_relaxation": {"space_group": "Fdd2", "cell": {"a": 12.405, "b": 22.73, "c": 7.274}, "sites": [["Na", "16b", 0.0814, 0.2052, 0], ["Ga", "16b", 0.1151, 0.1153, 0.5307], ["Ge", "8a", 0, 0, 0.259], ["S", "16b", 0.0478, 0.4241, 0.5792], ["S", "16b", 0.0608, 0.3635, 0.0667], ["S", "16b", 0.1069, 0.2725, 0.6837]]}}, "measured": ["Measured at an unlisted temperature: a = 12.405 Å, b = 22.730 Å and c = 7.274 Å (Yohannan and Vidyasagar, Journal of Solid State Chemistry, 2016; COD 1561497). The relaxed volume is 1.1% larger. In the measured cell, the relaxed fractional coordinates put every atom within 0.11 Å of its measured place."], "notes_on_the_results": {"notes": ["Relaxed Na₂Ga₂GeS₆: space group Fdd2, 22 atoms in the primitive cell, 23.56 Å³ per atom, 2.89 g/cm³", "Neighbours: Na has 6 S (4 at 2.80 to 2.91 and 2 at 3.44 to 3.58 Å) [1 more S at 3.97 Å]. Ga has 4 S (1 at 2.24, 1 at 2.26 and 2 at 2.30 Å) [GaS₄ tetrahedron, angles 102 to 115°]. Ge has 4 S (2 at 2.20 and 2 at 2.21 Å) [GeS₄ tetrahedron]. S1 has 1 Ge at 2.20 Å, 1 Ga at 2.30 Å (Ge–S–Ga 102°) and 2 Na at 2.91 and 3.44 Å. S2 has 2 Ga at 2.24 and 2.26 Å (108° apart) and 2 Na at 2.81 and 3.58 Å. S3 has 1 Ge at 2.21 Å, 1 Ga at 2.30 Å (Ge–S–Ga 107°) and 2 Na at 2.80 and 2.85 Å. The shortest Ga–Ge distance is 3.49 Å, Ga–Ga 3.65 Å and Na–Ga 3.87 Å.", "Formation energy: −1.025 eV per atom, from bcc Na (space group Im-3m), α-Ga (space group Cmce), Ge (space group Fd-3m) and orthorhombic S₈ (space group Fddd).", "Magnetism: no moments.", "r²SCAN had relaxed the crystal to 23.74 Å³ per atom.", "Band gap (r²SCAN0): 4.95 eV, direct, at Γ. On this structure r²SCAN's gap is 3.35 eV, and direct. r²SCAN0 is meant for wide gaps. In our tests, those that it put under 5 eV were 0.8 eV too wide on average."]}, "run_times": {"this_calculation": ["r²SCAN single point, 4 runs (22 atoms): from 8 s (9 k-points) to 28 s (21 k-points, spin-polarised) on 4 vCPUs (AMD EPYC), summing to 83 s.", "r²SCAN relaxation (22 atoms, 21 k-points, 5 steps): 9 s on 16 vCPUs (AMD EPYC).", "r²SCAN0 relaxation (22 atoms, 9 k-points, 5 steps): 70 s on 16 vCPUs (Intel Xeon).", "r²SCAN single point with band energies (22 atoms, 20 k-points, bands at 27 k-points): 20 s on 16 vCPUs (Intel Xeon).", "r²SCAN single point with band energies (22 atoms, 20 k-points, bands at 4 k-points): 14 s on 4 vCPUs (AMD EPYC).", "r²SCAN0 single point with band energies (22 atoms, 15 k-points, bands at 2 k-points): 77 s on 16 vCPUs (Intel Xeon).", "Together these used 53 vCPU-minutes."]}}